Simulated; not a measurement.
{"material": "Ca(111) on Al-ended V₂AlC(0001) (211 MAX structure)", "family": "metal films on conducting carbides and nitrides", "design": {"metal": "Ca(111)", "substrate": "V2AlC(0001):Al"}, "interface": "Ca(111) on Al-ended V₂AlC(0001) (211 MAX structure)", "metal_structure": "fcc", "model": "A clean film on a clean face, at 0 K. It is strained to a common cell with at least six of its atoms to a layer, and never to a smaller one or a multiple of that, even where the two lattices match, so it usually meets the face at many different sites. The work of adhesion is the work to part them, or twice the metal's surface energy if that is less. The contact angle follows from it by the Young–Dupré equation.", "method": "r²SCAN+rVV10 with PAW at 450 eV, in the DFT code. The learned potential PET-MAD searched for the face's reconstruction and the film's placing, and DFT relaxed the lowest that it found, with the ceramic's lower half held and the film's outer layers rigid. There is no dipole correction. Each material's crystal and surface energy, and an insulator's band edges, were calculated once beforehand, and aren't among this design's timed runs.", "check_against_measurements": {"summary": "The work of adhesion was compared with published wetting, mostly read at second hand (Samsonov 1980, Xiao 1996, Nicholas 1998, Frage 2002, and others). Nearly all is of liquid drops, whose works were divided by 0.78, the median ratio of the liquids' measured tensions to the calculated surface energies. Only six pairs on these crystals were scored, too few for a verdict. Changes between Ag, Cu, Co and Ni on TiN were 0.89 J/m² off, against 1.68 for predicting none. The one change of substrate was 2.7 J/m² off, against a single doubtful angle for Co on ZrN, so the least change is supported only for a change of metal. On TiN and TiC, Ag, Cu, Co and Sn came out 0.5 to 1.2 J/m² too high. Pairs that reacted in the laboratory or were disputed were left out, though some are allowed here, such as Co on TiC. The angle was not scored, and the height is unchecked. Those six are all on the rock salt structure. Two that were found later, Cu on Mo₂C and Ag on Ti₂SnC, were missed by 0.1 and 0.2 J/m². The second was calculated to wet fully, so its value is just twice silver's surface energy. The other structures are unchecked, as are films of Sb, Bi and compounds.", "properties": {"work of adhesion": {"bar": "missed, with an error in a change of 1.30 J/m² where at most 0.45 was allowed, on 4 independent changes where 8 were needed", "least_change_taken_as_resolved": "1.5 J/m²"}}}, "warnings": ["This face's ending names its highest atoms, or an ionic crystal's highest cation, which needn't make up its whole outer plane."], "work_of_adhesion_J_per_m2": 1.12, "work_to_part_J_per_m2": 1.79, "work_to_part_before_sides_relax_J_per_m2": 1.89, "work_to_part_by_PET_MAD_J_per_m2": 1.61, "contact_angle_degrees": 0, "metal_surface_energy_J_per_m2": 0.56, "ceramic_surface_energy_mean_of_both_faces_J_per_m2": 2.72, "first_layer_above_highest_ceramic_atom_angstrom": 2.58, "first_layer_to_nearest_ceramic_atom": {"Ca–Al": {"least_angstrom": 3.02, "mean_angstrom": 3.09}, "Ca–V": {"least_angstrom": 4.94, "mean_angstrom": 5.04}, "Ca–C": {"least_angstrom": 6.0, "mean_angstrom": 6.13}}, "in_the_top_angstrom_of_a_cell_of_the_bare_face": "1 Al", "area_angstrom2": 93.4, "film_principal_strains": [0.0004, 0.0004], "angle_as_laid_between_film_shortest_in_plane_bond_and_face_shortest_repeat_degrees": 5.2, "k_mesh": [3, 3, 1], "crystals": ["V₂AlC is indexed in P63/mmc, with a = 2.880 Å, c = 13.098 Å, as DFT relaxed it. It started from the Materials Project's entry mp-1025497, which PET-MAD relaxed first."], "structure_relaxed_by_PET_MAD": {"cell_angstrom": [[-10.08, 2.494, 0.0], [-7.2, -7.482, 0.0], [0.0, 0.0, 34.395]], "elements": ["Al", "Al", "Al", "Al", "Al", "Al", "Al", "Al", "Al", "Al", "Al", "Al", "Al", "V", "V", "V", "V", "V", "V", "V", "V", "V", "V", "V", "V", "V", "C", "C", "C", "C", "C", "C", "C", "C", "C", "C", "C", "C", "C", "V", "V", "V", "V", "V", "V", "V", "V", "V", "V", "V", "V", "V", "Al", "Al", "Al", "Al", "Al", "Al", "Al", "Al", "Al", "Al", "Al", "Al", "Al", "V", "V", "V", "V", "V", "V", "V", "V", "V", "V", "V", "V", "V", "C", "C", "C", "C", "C", "C", "C", "C", "C", "C", "C", "C", "C", "V", "V", "V", "V", "V", "V", "V", "V", "V", "V", "V", "V", "V", "Ca", "Ca", "Ca", "Ca", "Ca", "Ca", "Ca", "Ca", "Ca", "Ca", "Ca", "Ca", "Ca", "Ca", "Ca", "Ca", "Ca", "Ca", "Ca", "Ca", "Ca", "Ca", "Ca", "Ca", "Ca", "Ca", "Ca", "Ca"], "positions_angstrom": [[-7.242, 0.93, 16.433], [-13.009, -4.148, 16.277], [-11.566, -1.744, 16.471], [-4.416, 0.87, 16.509], [-10.123, -4.173, 16.513], [-8.65, -1.648, 16.607], [-8.586, -6.593, 16.512], [-7.102, -4.18, 16.484], [-5.755, -1.683, 16.52], [-15.806, -4.121, 16.276], [-4.297, -4.227, 16.322], [-2.866, -1.731, 16.543], [-10.054, 0.886, 16.497], [-12.967, -5.827, 14.258], [-11.515, -3.326, 14.268], [-10.074, -0.832, 14.333], [-10.087, -5.818, 14.312], [-8.639, -3.323, 14.34], [-7.204, -0.834, 14.329], [-7.204, -5.81, 14.266], [-5.76, -3.329, 14.281], [-4.32, -0.838, 14.317], [-14.398, -3.326, 14.206], [-12.95, -0.836, 14.278], [-1.436, -0.827, 14.312], [-8.641, 1.662, 14.257], [-14.402, -4.998, 13.113], [-12.95, -2.489, 13.123], [-11.512, 0.002, 13.178], [-11.518, -4.992, 13.151], [-10.073, -2.492, 13.18], [-8.642, -0.008, 13.173], [-8.65, -4.981, 13.175], [-7.206, -2.492, 13.184], [-5.763, -0.013, 13.171], [-5.77, -4.982, 13.123], [-4.319, -2.493, 13.165], [-2.883, -0.001, 13.186], [-0.008, 0.001, 13.151], [-7.202, 0.807, 12.023], [-12.948, -4.164, 12.005], [-11.503, -1.655, 12.03], [-4.315, 0.818, 12.038], [-10.071, -4.157, 12.038], [-8.64, -1.668, 12.05], [-8.654, -6.654, 12.038], [-7.217, -4.146, 12.03], [-5.765, -1.663, 12.041], [-15.855, -4.163, 12.004], [-4.32, -4.143, 12.011], [-2.878, -1.658, 12.043], [-10.087, 0.82, 12.036], [-12.96, -5.82, 9.853], [-11.52, -3.325, 9.853], [-10.08, -0.831, 9.853], [-10.08, -5.82, 9.853], [-8.64, -3.325, 9.853], [-7.2, -0.831, 9.853], [-7.2, -5.82, 9.853], [-5.76, -3.325, 9.853], [-4.32, -0.831, 9.853], [-14.4, -3.325, 9.853], [-12.96, -0.831, 9.853], [-1.44, -0.831, 9.853], [-8.64, 1.663, 9.853], [-7.202, 0.833, 7.694], [-12.962, -4.155, 7.694], [-11.522, -1.661, 7.694], [-4.322, 0.833, 7.694], [-10.082, -4.155, 7.694], [-8.642, -1.661, 7.694], [-8.642, -6.65, 7.694], [-7.202, -4.155, 7.694], [-5.762, -1.661, 7.694], [-15.842, -4.155, 7.694], [-4.322, -4.155, 7.694], [-2.882, -1.661, 7.694], [-10.082, 0.833, 7.694], [-14.402, -4.986, 6.545], [-12.962, -2.492, 6.545], [-11.522, 0.002, 6.545], [-11.522, -4.986, 6.545], [-10.082, -2.492, 6.545], [-8.642, 0.002, 6.545], [-8.642, -4.986, 6.545], [-7.202, -2.492, 6.545], [-5.762, 0.002, 6.545], [-5.762, -4.986, 6.545], [-4.322, -2.492, 6.545], [-2.882, 0.002, 6.545], [-7.202, -7.48, 6.545], [-12.962, -5.817, 5.5], [-11.522, -3.323, 5.5], [-10.082, -0.829, 5.5], [-10.082, -5.817, 5.5], [-8.642, -3.323, 5.5], [-7.202, -0.829, 5.5], [-7.202, -5.817, 5.5], [-5.762, -3.323, 5.5], [-4.322, -0.829, 5.5], [-14.402, -3.323, 5.5], [-12.962, -0.829, 5.5], [-1.442, -0.829, 5.5], [-8.642, 1.665, 5.5], [-20.203, -4.876, 19.218], [-16.389, -4.573, 19.167], [-22.359, -1.683, 19.165], [-18.564, -1.266, 19.246], [-21.877, -8.326, 19.185], [-28.014, -5.578, 19.24], [-24.122, -5.265, 19.238], [-22.274, -3.922, 22.466], [-18.368, -3.567, 22.469], [-14.457, -3.214, 22.417], [-20.626, -0.371, 22.481], [-23.914, -7.475, 22.488], [-20.014, -7.129, 22.472], [-26.198, -4.274, 22.471], [-24.339, -2.981, 25.692], [-20.43, -2.625, 25.692], [-16.522, -2.269, 25.692], [-12.613, -1.912, 25.692], [-25.985, -6.544, 25.692], [-22.076, -6.188, 25.692], [-18.168, -5.832, 25.692], [-20.225, -4.882, 28.895], [-16.316, -4.525, 28.895], [-22.488, -1.675, 28.895], [-18.579, -1.318, 28.895], [-21.87, -8.445, 28.895], [-28.042, -5.594, 28.895], [-24.133, -5.238, 28.895]]}, "structure_relaxed_by_DFT": {"cell_angstrom": [[-10.08, 2.494, 0.0], [-7.2, -7.482, 0.0], [0.0, 0.0, 34.395]], "elements": ["Al", "Al", "Al", "Al", "Al", "Al", "Al", "Al", "Al", "Al", "Al", "Al", "Al", "V", "V", "V", "V", "V", "V", "V", "V", "V", "V", "V", "V", "V", "C", "C", "C", "C", "C", "C", "C", "C", "C", "C", "C", "C", "C", "V", "V", "V", "V", "V", "V", "V", "V", "V", "V", "V", "V", "V", "Al", "Al", "Al", "Al", "Al", "Al", "Al", "Al", "Al", "Al", "Al", "Al", "Al", "V", "V", "V", "V", "V", "V", "V", "V", "V", "V", "V", "V", "V", "C", "C", "C", "C", "C", "C", "C", "C", "C", "C", "C", "C", "C", "V", "V", "V", "V", "V", "V", "V", "V", "V", "V", "V", "V", "V", "Ca", "Ca", "Ca", "Ca", "Ca", "Ca", "Ca", "Ca", "Ca", "Ca", "Ca", "Ca", "Ca", "Ca", "Ca", "Ca", "Ca", "Ca", "Ca", "Ca", "Ca", "Ca", "Ca", "Ca", "Ca", "Ca", "Ca", "Ca"], "positions_angstrom": [[-7.243, 0.929, 16.384], [-13.035, -4.163, 16.232], [-11.574, -1.762, 16.433], [-4.439, 0.869, 16.454], [-10.147, -4.187, 16.493], [-8.649, -1.648, 16.604], [-8.566, -6.582, 16.468], [-7.088, -4.178, 16.457], [-5.733, -1.691, 16.496], [-15.784, -4.106, 16.236], [-4.28, -4.248, 16.275], [-2.846, -1.755, 16.493], [-10.041, 0.909, 16.471], [-12.968, -5.825, 14.205], [-11.521, -3.327, 14.229], [-10.078, -0.831, 14.306], [-10.086, -5.82, 14.273], [-8.64, -3.327, 14.318], [-7.2, -0.833, 14.301], [-7.2, -5.812, 14.222], [-5.759, -3.33, 14.243], [-4.318, -0.836, 14.275], [-14.4, -3.326, 14.148], [-12.953, -0.838, 14.229], [-1.437, -0.828, 14.271], [-8.639, 1.664, 14.214], [-14.403, -5.0, 13.076], [-12.946, -2.49, 13.087], [-11.509, 0.002, 13.15], [-11.515, -4.993, 13.121], [-10.069, -2.491, 13.162], [-8.641, -0.013, 13.152], [-8.65, -4.979, 13.151], [-7.207, -2.492, 13.165], [-5.762, -0.016, 13.142], [-5.77, -4.978, 13.089], [-4.318, -2.491, 13.134], [-2.88, -0.001, 13.156], [-0.008, 0.0, 13.122], [-7.202, 0.807, 11.995], [-12.947, -4.162, 11.971], [-11.499, -1.654, 12.003], [-4.314, 0.82, 12.007], [-10.071, -4.152, 12.013], [-8.639, -1.667, 12.028], [-8.651, -6.649, 12.01], [-7.218, -4.143, 12.005], [-5.766, -1.664, 12.014], [-15.854, -4.161, 11.972], [-4.32, -4.141, 11.978], [-2.876, -1.657, 12.012], [-10.082, 0.822, 12.009], [-12.96, -5.82, 9.853], [-11.52, -3.325, 9.853], [-10.08, -0.831, 9.853], [-10.08, -5.82, 9.853], [-8.64, -3.325, 9.853], [-7.2, -0.831, 9.853], [-7.2, -5.82, 9.853], [-5.76, -3.325, 9.853], [-4.32, -0.831, 9.853], [-14.4, -3.325, 9.853], [-12.96, -0.831, 9.853], [-1.44, -0.831, 9.853], [-8.64, 1.663, 9.853], [-7.202, 0.833, 7.694], [-12.962, -4.155, 7.694], [-11.522, -1.661, 7.694], [-4.322, 0.833, 7.694], [-10.082, -4.155, 7.694], [-8.642, -1.661, 7.694], [-8.642, -6.65, 7.694], [-7.202, -4.155, 7.694], [-5.762, -1.661, 7.694], [-15.842, -4.155, 7.694], [-4.322, -4.155, 7.694], [-2.882, -1.661, 7.694], [-10.082, 0.833, 7.694], [-14.402, -4.986, 6.545], [-12.962, -2.492, 6.545], [-11.522, 0.002, 6.545], [-11.522, -4.986, 6.545], [-10.082, -2.492, 6.545], [-8.642, 0.002, 6.545], [-8.642, -4.986, 6.545], [-7.202, -2.492, 6.545], [-5.762, 0.002, 6.545], [-5.762, -4.986, 6.545], [-4.322, -2.492, 6.545], [-2.882, 0.002, 6.545], [-7.202, -7.48, 6.545], [-12.962, -5.817, 5.5], [-11.522, -3.323, 5.5], [-10.082, -0.829, 5.5], [-10.082, -5.817, 5.5], [-8.642, -3.323, 5.5], [-7.202, -0.829, 5.5], [-7.202, -5.817, 5.5], [-5.762, -3.323, 5.5], [-4.322, -0.829, 5.5], [-14.402, -3.323, 5.5], [-12.962, -0.829, 5.5], [-1.442, -0.829, 5.5], [-8.642, 1.665, 5.5], [-20.217, -4.885, 19.158], [-16.4, -4.522, 19.163], [-22.412, -1.702, 19.166], [-18.579, -1.286, 19.232], [-21.853, -8.357, 19.174], [-28.022, -5.584, 19.213], [-24.152, -5.266, 19.213], [-22.276, -3.926, 22.441], [-18.379, -3.57, 22.448], [-14.462, -3.212, 22.411], [-20.64, -0.353, 22.472], [-23.921, -7.491, 22.474], [-20.016, -7.124, 22.446], [-26.187, -4.272, 22.458], [-24.336, -2.978, 25.644], [-20.427, -2.621, 25.644], [-16.519, -2.265, 25.644], [-12.61, -1.909, 25.644], [-25.981, -6.541, 25.644], [-22.073, -6.184, 25.644], [-18.164, -5.828, 25.644], [-20.222, -4.878, 28.847], [-16.313, -4.522, 28.847], [-22.484, -1.671, 28.847], [-18.576, -1.315, 28.847], [-21.867, -8.441, 28.847], [-28.038, -5.591, 28.847], [-24.13, -5.234, 28.847]]}, "work_of_adhesion_is_capped": "The calculated work to part is larger than the metal's own work of cohesion, so the work of adhesion is the latter. The work to part is the interface's, and a margin of under about 0.1 J/m² doesn't settle which would break first.", "notes_on_the_results": {"warnings": ["The ceramic's highest atom, from which the height is taken, is one Al that stands 0.21 Å higher than the top of the bare face. It needn't have risen alone."]}, "run_times": ["search of a film's placings with PET-MAD (132 atoms): 45 s on 16 vCPUs (AMD EPYC).", "r²SCAN+rVV10 relaxation of a slab, 5 runs (28 to 132 atoms): 33 to 631 s each on 16 vCPUs (AMD EPYC, Intel Xeon)."]}